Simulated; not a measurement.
{"step": "NH2* → NH* + H*", "face": "Ti₅Si₃(0001)", "about": "Part of a network of reactions for the thermal atomic layer deposition of Ti5Si3 on itself. The slab was cut from the crystal at rev-vdW-DF2's lattice (a = 7.444, c = 5.105 Å), and is 7.7 Å thick, with its lowest 53% of atoms held and Si and Ti outermost. In rev-vdW-DF2 it had the lowest surface energy of 13 endings of 3 low-index faces that aren't polar, each in its smallest cell, at chemical potentials midway between those of the film's equilibria with its two neighbouring solids. It's a magnet in rev-vdW-DF2, with up to 0.3 μB on an atom, and the learned potentials that proposed its structures take no spin. In rev-vdW-DF2's tests of this slab with Cl, CO and an adatom, a finer k-mesh than the energies' moved an energy of adsorption by up to 0.005 eV (0.2%), and more held layers by 0.08 eV (3.8%), where the percentages are of those energies' mean size. The moments lie in the slab's held underside, and the calculated crystal has none. They vary by a few μB a cell with the method and the k-mesh, at little cost in energy. r²SCAN+rVV10 would make the clean slab a stronger magnet, and 10 meV an atom lower than without spin, but that state isn't used.", "method": "Plane-wave PAW DFT in our DFT code. rev-vdW-DF2 made the structures and vibrations, from starts that learned potentials proposed, and r²SCAN+rVV10, optB88-vdW and RPBE are single points on those structures. optB88-vdW is close kin to rev-vdW-DF2, so their agreement shows little, and RPBE has no dispersion, so it binds large fragments too weakly. A star marks what is adsorbed. Each fragment is alone in its cell on a clean face, where a film that grows is crowded and rough. Energies are electronic, with no zero-point energy unless they say so. The slab is Ti54Si36, with its lowest 48 atoms held, in a cell of 1.44 nm² by 22.5 Å, with a dipole correction. Its k-mesh is 2×2 shifted for structures and 3×3 shifted for energies, which are extrapolated from a Gaussian smearing of 0.2 eV. Each energy had a search for lower electronic states. rev-vdW-DF2's also tested for a magnet, and the other methods have spin only where it found one. Wavenumbers are with the slab held still, so by the reduced mass the stretch of a bond to one of its atoms is too low, by up to about half where that atom is much the lighter. Reactants and products are each at their lowest found, and apart, from runs that aren't among those timed here. Atoms count as bonded within 1.22 times the sum of their covalent radii plus 0.1 Å, and hollows of different stacking aren't told apart.", "search": "The learned potential PET-MAD began 18 scans and 40 guesses with the bonds half made, and refined the lowest, which it also tried at 24 other places. Another learned potential climbed from 32 copies of the lowest tops. DFT tried 1 of the lowest paths, and a lower one may exist. Moves between sites and conformers are taken to be faster than the step. One calculator jumped between all these structures, which is the likely cause of any warning on its trajectory's energy.", "known_errors": ["Against 15 barriers of small molecules on Ru, Rh, Ir and NiAl, derived from measurements (three are those of functionals that match molecular beams, one of them RPBE), the mean absolute error was 0.41 eV (46% of the mean size) in rev-vdW-DF2, 0.50 (55%) in r²SCAN+rVV10, 0.35 (39%) in optB88-vdW and 0.16 (18%) in RPBE. On average rev-vdW-DF2 put the 7 from the gas 0.56 eV (77%) too low, the 5 splittings on the surface 0.29 eV (31%) too low and the 3 recombinations 0.28 eV (22%) too high. In rev-vdW-DF2, 29 differences between them of over 0.2 eV (0.87 on average) were 58% off, and 86% had the right sign. So rev-vdW-DF2 missed our pass mark (0.2 eV and 25%, with differences under 50% off and 85% right in sign). RPBE met it. Trends between faces are barely tested. No measured case had a halogen, a precursor or a large ligand, or was on Mo or a silicide.", "A random 162 steps were searched again on PET-MAD alone, about three times as hard and from another seed. In rev-vdW-DF2 its top was over 0.1 eV lower (about 14% of a typical barrier) in 24, and that much higher in 11. Only 10 of the lower ones were converged saddles that lead to the products, and those were at most 0.5 eV lower.", "As a test of the program alone, VASP made r²SCAN+rVV10 single points on the same structures for 1099 steps of smaller fragments without spin. Its barriers differed from our DFT code's by a mean 0.004 eV (0.6% of their mean size), and by at most 0.03."], "outcome": "The top is a saddle that was converged on DFT's forces, with a negative curvature along its mode. DFT relaxations from its two sides gave the structures before and after it. Those could stop at 0.05 eV/Å, so either may be a shelf and no true minimum.", "top_above_the_reactants_eV": {"rev-vdW-DF2": 0.42, "r²SCAN+rVV10": 0.44, "optB88-vdW": 0.48, "RPBE": 0.51, "range": "0.09 eV, 19% of their mean size (0.06 eV without RPBE)"}, "reaction_energy_eV": {"rev-vdW-DF2": -1.8, "r²SCAN+rVV10": -1.9, "optB88-vdW": -1.79, "RPBE": -1.63, "range": "0.27 eV, 15% of their mean size (0.11 eV without RPBE)", "signs": "agree"}, "rates": {"about": "By transition-state theory, at kT/h over the highest in free energy of the top and the two sides, with no tunnelling, diffusion or count of equivalent paths. Where two fragments meet, a constant is per site, and is to be multiplied by both coverages. The adsorbate's atoms vibrate harmonically on a rigid slab, with imaginary modes and those under 50 cm⁻¹ raised to that, which understates the entropy of what is loosely bound.", "°C": [200, 300, 400], "forward": {"rev-vdW-DF2_zero_point_change_to_the_top_eV": -0.16, "rev-vdW-DF2_prefactor_over_the_top_at_300_°C_per_s": "5.4e+12", "log10_rate_constant_per_s": {"rev-vdW-DF2": [9.9, 10.4, 10.8], "r²SCAN+rVV10": [9.7, 10.3, 10.7], "optB88-vdW": [9.3, 9.9, 10.4], "RPBE": [9.0, 9.6, 10.1], "range": [0.9, 0.8, 0.7], "range_without_RPBE": [0.6, 0.5, 0.4]}}, "backward": {"rev-vdW-DF2_zero_point_change_to_the_top_eV": -0.04, "rev-vdW-DF2_prefactor_over_the_top_at_300_°C_per_s": "1.0e+13", "log10_rate_constant_per_s": {"rev-vdW-DF2": [-10.3, -6.2, -3.3], "r²SCAN+rVV10": [-11.6, -7.2, -4.2], "optB88-vdW": [-10.8, -6.6, -3.6], "RPBE": [-9.4, -5.4, -2.6], "range": [2.2, 1.8, 1.6], "range_without_RPBE": [1.3, 1.0, 0.9]}}}, "in_rev-vdW-DF2": {"apart": {"NH2*": "N to 3 Ti", "H*": "H to 3 Ti", "NH*": "N to 3 Ti"}, "along_the_path": {"before": {"eV_against_the_top_on_the_structures_mesh": -0.41, "parting_N1–H3_Å": 1.04, "bonded": "N to 3 Ti"}, "top": {"eV_against_the_top_on_the_structures_mesh": 0.0, "parting_N1–H3_Å": 1.32, "bonded": "N to 3 Ti; H to 2 Ti"}, "after": {"eV_against_the_top_on_the_structures_mesh": -0.76, "parting_N1–H3_Å": 2.24, "bonded": "N to 3 Ti; H to 1 Si"}}, "at_the_top": {"bonds_to_the_slab_Å": {"N1–Ti(s)": [2.06, 2.17, 2.17], "H3–Ti(s)": [1.98, 1.98]}, "own_bonds_Å": {"N1–H2": 1.03, "N1–H3": 1.32}, "bader_charge_e": -1.02, "bader_charges_e": {"N1": -1.38, "H2": 0.37, "H3": -0.01}, "work_function_eV": {"clean": 4.54, "with_it": 4.3}, "d_band_centre_of_the_bonded_atoms_when_clean_eV": 0.95, "moment_of_the_cell_μB": {"clean": 2.07, "with_it": 0.91}, "largest_move_of_a_slab_atom_Å": 0.23, "wavenumbers_cm-1": "1175i 249 352 447 522 725 957 1221 3353", "structure_Å": "N1 0.00 0.00 0.99; H2 0.00 -0.14 2.01; H3 0.00 1.32 0.92; Ti(s) 0.00 -1.70 -0.16; Ti(s) -1.60 0.90 -0.17; Ti(s) 1.60 0.90 -0.17"}}, "doubts": ["Some of these results are doubtful; see the notes after them."], "notes_on_the_results": {"doubts": ["NH2* has no spin in r²SCAN+rVV10, which would make the slab a stronger magnet. Its energy includes rev-vdW-DF2's change with spin less the clean slab's, of -0.04 eV.", "NH2* had the program's warning on its electronic state: unconfirmed state.", "H* has no spin in r²SCAN+rVV10, which would make the slab a stronger magnet. Its energy includes rev-vdW-DF2's change with spin less the clean slab's, of -0.03 eV.", "H* had the program's warning on its electronic state: changed order, unconfirmed state.", "NH* has no spin in r²SCAN+rVV10, which would make the slab a stronger magnet. Its energy includes rev-vdW-DF2's change with spin less the clean slab's, of -0.02 eV.", "NH* had the program's warning on its electronic state: unconfirmed state.", "The top has no spin in r²SCAN+rVV10, which would make the slab a stronger magnet. Its energy includes rev-vdW-DF2's change with spin less the clean slab's, of -0.03 eV.", "The top had the program's warning on its electronic state: unconfirmed state."]}, "run_times": ["a search for a fragment's poses with the learned potential PET-MAD (93 atoms): 215 s on 16 vCPUs (Intel Xeon).", "a search for a step's saddles with the learned potential PET-MAD (93 atoms): 1,355 s on 16 vCPUs (AMD EPYC).", "rev-vdW-DF2 search for a saddle and its ends in our DFT code, with the learned potential PET-MAD choosing the steps (93 atoms): 1,542 s on 16 vCPUs (Intel Xeon).", "rev-vdW-DF2 relaxation of a slab in our DFT code (90 atoms): 360 s on 16 vCPUs (AMD EPYC).", "rev-vdW-DF2 single point on a slab in our DFT code, with a search for lower electronic states, 5 runs (90 to 93 atoms): 122 to 2,865 s each on 16 vCPUs (AMD EPYC, Intel Xeon).", "r²SCAN+rVV10 single point on a slab in our DFT code, with a search for lower electronic states, 2 runs (90 to 93 atoms): 187 to 350 s each on 16 vCPUs (AMD EPYC, Intel Xeon).", "optB88-vdW single point on a slab in our DFT code, with a search for lower electronic states, 2 runs (90 to 93 atoms): 906 to 1,603 s each on 16 vCPUs (AMD EPYC, Intel Xeon).", "RPBE single point on a slab in our DFT code, with a search for lower electronic states, 2 runs (90 to 93 atoms): 799 to 1,427 s each on 16 vCPUs (AMD EPYC, Intel Xeon).", "searches for saddles and their ends with a learned potential, and not DFT (93 atoms): 20 s on one shared H100.", "rev-vdW-DF2 force constants of an adsorbate by finite differences in our DFT code (93 atoms): 829 s on 16 vCPUs (AMD EPYC)."]}